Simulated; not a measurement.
{"formula": "Si", "space_group": "Fd-3m", "property": "a dopant's or impurity's charge states, levels and formation energy", "of": {"defect": "interstitial H"}, "series": ["Guests between the atoms in Si (Fd-3m)", "H between the atoms in different crystals"], "results": {"r²SCAN": {"method": {"name": "r²SCAN supercell at one k-point, searched from several starting structures in PBEsol, corrected for its size, and set against HSE06's band edges, with the energies of the states that are stable or nearly so from a larger supercell of 128 atoms at four k-points", "program": "VASP 6.6.1 for the supercells and the alignment of the band edges, and our DFT code for the host's permittivities, gap in HSE06 and competing phases, with our own scripts for the search, the relaxations and the size correction", "known_error": "As it's run here, 10 levels of interstitial hydrogen were 0.07 eV from measured ones on average, or 25% of their mean depth, and mostly too deep. The tests of the method as it's run here weren't blind: the calculation, and our rules for which values count, were refined after results on those cases had been seen, though nothing was fitted to them. With earlier builds and no larger supercell, a blind test passed our mark on hydrogen in eight semiconductors, whose depths were 0.07 eV from measured ones on average (17% of the mean depth). Formation energies were checked only for 8 interstitial 3d metals in Si, and were 0.43 eV (16%) from measured ones on average, and mostly too low.", "formation_energies": "They are VASP's, all raised by 0.01 eV, which is our DFT code's difference from it on single points at a charge of +1, each with its own elements. That is because VASP's PAW files here are lighter."}, "values": {"host_band_gap_in_HSE06_eV": 1.14, "stable_charges": [1, -1], "further_charges_may_be_stable": true, "transition_levels": [{"charges": "+1/-1", "above_valence_band_eV": 0.84, "below_conduction_band_eV": 0.3}], "formation_energy_with_fermi_level_at_valence_band_top_eV": {"+1": 1.53, "0": 2.43, "-1": 3.2}, "formation_energy_with_fermi_level_in_mid_gap_eV": 2.1, "growth_for_these_energies": {"favours_the_defect": "most", "chemical_potentials_from_elements_at_0_K_eV": {"H": -0.71}, "in_equilibrium_with": ["H₂ gas at 1000 K and 1 bar"]}, "capture_of_a_carrier": {"check_of_the_relaxation_energy": {"method": "r²SCAN in VASP, on its own structures, corrected for each cell's size", "in_the_first_supercell_at_one_k_point_eV": 0.43, "in_128_atoms_with_four_k_points_eV": 0.31, "note": "If the defect's level is nearly degenerate, those four can hide a real Jahn–Teller distortion, and that cell's value may itself be too low.", "doubt": "With the atoms held in the first supercell, that method's carrier may be mixed with its band, so that value isn't settled."}, "doubt": "In r²SCAN a larger supercell with four k-points makes the relaxation energy 28% lower. If the defect's level is nearly degenerate, those four can hide a real Jahn–Teller distortion, and that cell's value may itself be too low. Neither cell's value is known to be right. This capture's own is the first cell's, so it and the distance, Huang–Rhys factor, barrier and emission that go with it can't be trusted. The zero-phonon line doesn't depend on it.", "charge_before": -1, "captures": "hole", "zero_phonon_line_eV": 0.77, "relaxation_energy_eV": null, "mean_phonon_energy_meV": null, "huang_rhys_factor": null, "classical_barrier_to_nonradiative_capture_eV": null, "emission_peak_if_radiative_eV": null, "emission_width_at_300_K_eV": null}}, "bader_charges": {"method": "Bader's partition of r²SCAN's density in our DFT code, on VASP's structures and spins, in units of e. They are usually much smaller than formal charges.", "doubt": "For this defect, or for many in silicon, our DFT code warned of the partition, or left some electrons in basins without a nucleus. So all these charges may be far off.", "by_the_cell's_charge": {"+1": {"guest": -0.79, "nearest_neighbours": [{"element": "Si", "count": 2, "mean_charge": -0.12, "in_the_perfect_crystal": 0.0}]}, "−1": {"guest": -0.55, "nearest_neighbours": [{"element": "Si", "count": 1, "mean_charge": 0.61, "in_the_perfect_crystal": 0.0}]}}}, "second_code": {"method": "Our DFT code repeated the stable states in r²SCAN as single points on VASP's structures and spins, with its own PAW files and its own energies of the elements. It then searched each for a lower electronic state, with the spin free and the atoms held. The structures, the band edges, any change in a larger supercell and any hydrogen-like estimate are taken from the first calculation, so those aren't checked.", "levels_above_valence_band": {"(+1/−1)": {"VASP_eV": 0.84, "dft_eV": 0.83, "difference_as_percent_of_the_gap": -0.8}}, "formation_energy_from_the_elements_in_mid_gap": {"VASP_eV": 1.38, "dft_eV": 1.39, "difference_as_percent": 1.0}, "search_by_charge": {"+1": "It found no state more than 0.05 eV lower.", "−1": "It found no state more than 0.05 eV lower."}}, "g0w0": {"method": "Our DFT code ran G₀W₀ from r²SCAN, without spin–orbit coupling, on the host's own cell, with a k-mesh of 5×5×5, and on the defect's closed shells, with the supercell's 54 sites and one k-point. A closed shell's quasiparticle gives the level with the atoms held, and our own code corrects that for the cell's size, taking its charge as a point. VASP's energy of the relaxation that follows is added where an electron leaves, and subtracted where one arrives. A level that takes several electrons at once is the mean of its steps. These levels weren't converged in the cell's size or checked against measurements, and a d or f level can depend strongly on the functional from which G₀W₀ starts.", "host's_gap_eV": 1.29, "levels": {"(+1/−1)": {"r²SCAN's_level_as_percent_of_HSE06's_gap": 73, "G₀W₀'s_level_above_its_valence_band_eV": 0.93, "as_percent_of_its_gap": 72, "steps": [{"from_charge": 1, "to_charge": 0, "G₀W₀'s_level_with_the_atoms_held_eV": 1.08, "r²SCAN's_relaxation_energy_eV": 0.07, "change_in_a_larger_supercell_eV": 0.04}, {"from_charge": -1, "to_charge": 0, "G₀W₀'s_level_with_the_atoms_held_eV": 0.42, "r²SCAN's_relaxation_energy_eV": 0.43, "change_in_a_larger_supercell_eV": -0.04, "doubt": "With the atoms held in the first supercell, the carrier may be mixed with its band, so this relaxation energy isn't settled, and the level is less sure."}]}}}}, "HSE06": {"method": {"name": "HSE06 supercell at one k-point, with the atoms relaxed from where r²SCAN left them after a search in PBEsol, and corrected for its size, with r²SCAN's changes of energy in a larger supercell of 128 atoms at four k-points", "program": "Our DFT code, after the semilocal runs in VASP 6.6.1, with our own scripts for the search, the relaxations and the size correction", "known_error": "As it's run here, 10 levels of interstitial hydrogen were 0.06 eV from measured ones on average, or 23% of their mean depth. The tests of the method as it's run here weren't blind: the calculation, and our rules for which values count, were refined after results on those cases had been seen, though nothing was fitted to them. With an earlier build of VASP, no larger supercell and the atoms held, a blind test passed our mark on hydrogen in eight semiconductors, whose depths were 0.09 eV from measured ones on average (20% of the mean depth)."}, "values": {"host_band_gap_eV": 1.14, "stable_charges": [1, -1], "transition_levels": [{"charges": "+1/-1", "above_valence_band_eV": 0.8, "below_conduction_band_eV": 0.34}]}}, "DD-RSH-CAM": {"method": {"name": "DD-RSH-CAM supercell at one k-point, with the atoms relaxed from where r²SCAN left them after a search in PBEsol, and corrected for its size, with r²SCAN's changes of energy in a larger supercell of 128 atoms at four k-points", "program": "Our DFT code, after the semilocal runs in VASP 6.6.1, with our own scripts for the search, the relaxations and the size correction", "known_error": "As it's run here, 10 levels of interstitial hydrogen were 0.18 eV from measured ones on average, or 67% of their mean depth, and mostly too deep. We count that as a miss. The tests of the method as it's run here weren't blind: the calculation, and our rules for which values count, were refined after results on those cases had been seen, though nothing was fitted to them. With an earlier build of VASP, no larger supercell and the atoms held, a blind test passed our mark on hydrogen in eight semiconductors, whose depths were 0.13 eV from measured ones on average (29% of the mean depth)."}, "values": {"host_band_gap_eV": 1.09, "stable_charges": [1, -1], "transition_levels": [{"charges": "+1/-1", "above_valence_band_eV": 0.76, "below_conduction_band_eV": 0.33}]}}}, "formation_energy_from_the_elements_in_mid_gap": {"about": "The guest comes from its element at 0 K, and any atom that it replaces returns to its own, so no compound limits their chemical potentials. The Fermi level is in the middle of HSE06's gap, and each method has its own lowest charge there. The elements have r²SCAN's structures and magnetic orders in each method, but for weak moments and moves worth under 0.05 eV, and any change that r²SCAN found in a larger supercell is added in each. Unless it's noted otherwise, the r²SCAN and rev-vdW-DF2 values are VASP's, shifted by our DFT code's difference from it on single points in r²SCAN. The HSE06 value comes from the same code and supercells as its levels, with no dispersion forces. The rev-vdW-DF2 value comes from single points in VASP on r²SCAN's structures and spins, at each charge within 0.5 eV of the lowest in r²SCAN. HSE06's and rev-vdW-DF2's formation energies haven't been checked against measurements.", "r²SCAN": {"program": "VASP, shifted towards our DFT code", "charge": 1, "energy_eV": 1.39}, "HSE06": {"program": "our DFT code", "charge": 1, "energy_eV": 1.44, "by_charge_with_fermi_level_at_valence_band_top_eV": {"+1": 0.87, "−1": 2.47}}, "rev-vdW-DF2": {"program": "VASP, shifted towards our DFT code", "charge": 1, "energy_eV": 1.42}, "agreement": {"on_the_sign": "they agree", "spread_eV": 0.05, "spread_as_percent_of_the_mean_size": 4}}, "explaining_quantities": {"about": "These are for the first supercell, and the charges that came out stable, except those whose energy is only an estimate. Each functional relaxes from the last one's structure, and stops once it's predicted to gain under 8 meV more (16 in r²SCAN, after its first step), so distances may be a few hundredths of an Å off its own minimum, or still the last one's. One k-point can split bonds that should be equal, by as much as 6% for a soft centre in a narrow gap, and so a splitting of that size doesn't show a real distortion. A guest's move off its site may be false too. Orbitals are Kohn–Sham ones at the supercell's one k-point, which misses the band edges, and count from that functional's own valence-band top with no correction for the cell's charge, so they aren't transition levels. The nearest atoms needn't all be bonded.", "host_band_edges_on_r²SCAN's_structure_with_the_mean_potentials_aligned": {"r²SCAN": {"valence_band_top_eV": 0.0, "conduction_band_bottom_eV": 0.79}, "HSE06": {"valence_band_top_eV": -0.26, "conduction_band_bottom_eV": 0.88}}, "host_static_permittivity_in_r²SCAN_principal_values": [11.7, 11.7, 11.7], "r²SCAN": {"moments_and_shares": "within VASP's atomic spheres", "by_charge": {"+1": {"nearest_atoms_Å": {"Si": [1.56, 1.57, 2.93, 2.97]}, "largest_move_of_a_host_atom_Å": 0.38, "the_cell's_moment_μB": 0, "highest_filled_orbital": {"eV": -0.26, "percent_on_the_guest": 1}, "lowest_empty_orbital": {"eV": 0.8, "percent_on_the_guest": 3}}, "-1": {"no_atom_moved_in_this_functional": true, "nearest_atoms_Å": {"Si": [1.72, 2.34, 2.35, 2.52]}, "largest_move_of_a_host_atom_Å": 0.35, "the_cell's_moment_μB": 0, "highest_filled_orbital": {"eV": 0.02, "percent_on_the_guest": 24}, "lowest_empty_orbital": {"eV": 1.26, "percent_on_the_guest": 1}}}}, "HSE06": {"moments_and_shares": "Hirshfeld's and Voronoi's, in our DFT code", "by_charge": {"+1": {"nearest_atoms_Å": {"Si": [1.58, 1.58, 2.92, 2.97]}, "the_cell's_moment_μB": 0, "highest_filled_orbital": {"eV": -0.33, "percent_on_the_guest": 1}, "lowest_empty_orbital": {"eV": 1.25, "percent_on_the_guest": 7}}, "-1": {"nearest_atoms_Å": {"Si": [1.71, 2.36, 2.37, 2.54]}, "largest_move_of_a_host_atom_Å": 0.35, "the_cell's_moment_μB": 0, "highest_filled_orbital": {"eV": 0.05, "percent_on_the_guest": 19}, "lowest_empty_orbital": {"eV": 1.64, "percent_on_the_guest": 1}}}}, "DD-RSH-CAM": {"moments_and_shares": "Hirshfeld's and Voronoi's, in our DFT code", "by_charge": {"+1": {"nearest_atoms_Å": {"Si": [1.57, 1.58, 2.92, 2.97]}, "the_cell's_moment_μB": 0, "highest_filled_orbital": {"eV": -0.32, "percent_on_the_guest": 1}, "lowest_empty_orbital": {"eV": 1.2, "percent_on_the_guest": 7}}, "-1": {"no_atom_moved_in_this_functional": true, "nearest_atoms_Å": {"Si": [1.72, 2.34, 2.35, 2.52]}, "largest_move_of_a_host_atom_Å": 0.35, "the_cell's_moment_μB": 0, "highest_filled_orbital": {"eV": -0.01, "percent_on_the_guest": 18}, "lowest_empty_orbital": {"eV": 1.58, "percent_on_the_guest": 1}}}}}, "structure": {"host": {"relaxed_in": "r²SCAN", "relaxed_by": "our DFT code", "origin_choice": 2, "cell": {"a": 5.444}, "sites": [["Si", "8a", 0.125, 0.125, 0.125]], "starting_structure": "a measured one from the Crystallography Open Database"}, "defect_in_r²SCAN": {"supercell_vectors_Å": [[8.167, -8.167, 0.0], [8.167, 0.0, 8.167], [0.0, -8.167, 8.167]], "the_16_nearest_atoms_from_the_guest_by_charge_Å": {"+1": [["Si", 0.82, -1.04, -0.83], ["Si", -0.96, 0.73, 1.0], ["Si", 2.04, 0.55, -2.02], ["Si", -2.17, 1.94, -0.6], ["Si", 0.64, 1.94, 2.19], ["Si", 2.01, -2.23, 0.79], ["Si", -0.79, -2.24, -2.0], ["Si", -2.15, -0.89, 2.17], ["Si", -0.73, 3.24, -1.94], ["Si", 0.61, 1.89, -3.32], ["Si", 1.97, 3.25, 0.75], ["Si", 3.34, 1.89, -0.58], ["Si", -3.48, 0.52, -1.95], ["Si", -2.12, -0.82, -3.32], ["Si", 3.34, -0.82, 2.13], ["Si", 1.97, 0.52, 3.5]], "-1": [["Si", 0.87, 0.88, 1.2], ["Si", 1.06, -1.64, -1.28], ["Si", -1.65, 1.07, -1.28], ["Si", 2.49, -0.35, 0.06], ["Si", -0.35, 2.5, 0.06], ["Si", -0.29, -0.28, -2.62], ["Si", -1.69, -1.68, 1.45], ["Si", -0.33, -0.32, 2.81], ["Si", -0.29, -3.0, 0.08], ["Si", -3.01, -0.29, 0.09], ["Si", 3.8, 1.05, -1.31], ["Si", 1.05, 3.81, -1.31], ["Si", 2.28, 2.29, 2.7], ["Si", 1.06, 1.07, -4.02], ["Si", 2.42, 2.43, -2.64], ["Si", 3.83, -1.67, 1.43]]}}}, "notes": {"on all the methods": ["Charges from +1 to −1 were calculated, in a supercell of 54 atoms whose images lie 11.5 Å apart. There, at one mean-value k-point, away from Γ, VASP relaxed 42 defect structures with PBEsol, and then, with r²SCAN, the best at each charge that the defect held. A relaxation stops, often at its first step in the second functional, once it is predicted to gain under 4 meV more in the first or 8 meV in the second (16 after its first step), and that gain is counted. One that runs out of steps may have up to 50 meV left. The size correction (after Kumagai and Oba) uses a static permittivity of 11.7. Of the structures in PBEsol, 28 began from random places, at charges of +1, 0 and −1. Where PBEsol left other forms near the best there, the lowest few were relaxed in r²SCAN too. Last, four in PBEsol began from the best structure of a nearby charge. That stage found no clearly lower state that is counted.", "Only the nearest neighbours are listed, so longer bonds may be left out.", "Every value leaves out spin–orbit coupling, which in r²SCAN narrows the host's gap by 0.02 eV (2%).", "The host was relaxed with its symmetry kept. On a coarser k-mesh that both codes took, VASP's gap with the supercell's PAW files differs from our DFT code's in HSE06 by +0.010 eV (+0.9%), and in DD-RSH-CAM by +0.034 eV (+3.1%).", "DD-RSH-CAM's share of exact exchange comes from the electronic permittivity in r²SCAN, and wasn't made self-consistent. Fitted to the screening in the random-phase approximation on r²SCAN's bands, its inverse range is 1.23 Å⁻¹.", "The search can still miss a lower structure. In 91 settled defects of a random sample, twelve further random starting structures at each charge that they held lowered the least energy at some Fermi level by over 0.1 eV in 11, in r²SCAN's first supercell. The median of those falls was 0.4 eV (17% of the gap), and the largest 1.9 eV. Counting unstable charges too, 27 of 424 states fell by over 0.1 eV. This record's values include no such further random structures.", "To scale any error here, 0.1 eV is 8.8% of this crystal's gap in HSE06. The tests and other runs of ours that the methods' notes cite mostly used earlier builds of the programs."], "on r²SCAN": ["Aligned by the mean electrostatic potential, HSE06's valence-band top lies 0.26 eV below r²SCAN's, and its conduction-band bottom 0.09 eV above r²SCAN's, whose gap is 0.79 eV with the supercell's settings. Unless it is said below, a deep level stays put while those edges move, so its depth changes by that edge's shift.", "With r²SCAN, VASP also relaxed the states that are stable or nearly so in a larger supercell, of 128 atoms whose images lie 15.4 Å apart, and corrected them likewise. That changed their energies by +0.02 eV at +1, +0.06 eV at 0 and +0.02 eV at −1. In that cell they and the perfect crystal were last relaxed with four k-points in place of one, which by itself changed their energies by up to 0.05 eV. The results include those changes, while the structures and the relaxation that follows a capture are the first cell's. Any other charge takes the change of the nearest one that was repeated. Counting from the valence-band top, the first cell alone gave (+1/−1) at 0.84 eV.", "The level (+1/−1) takes more than one electron at once, but there the charge 0 lies 0.06 eV higher, so near that a negative U isn't shown.", "At a charge of +1, it has 2 Si at 1.56 Å. At a charge of −1, it has 1 Si at 1.72 Å.", "At a charge of −1 the defect can capture a hole from the valence-band top, which frees 0.77 eV. The atoms then rearrange, by 4.6 amu^½ Å in mass-weighted distance. An atom moves by 1.5 Å or more, even to the nearest copy of the final structure. Any error in HSE06's gap passes into these energies. This capture is at the level (0/−1), 0.77 eV above the valence-band top and 0.37 eV below the conduction-band bottom. That isn't among the levels above, since the state at a charge of 0 misses being stable by 0.06 eV where it comes nearest. In that state, with one unpaired electron and 66% of the atoms' spin on two Si, it has 2 Si at 1.60 Å. With the atoms held, the captured hole's level lies near its band as the supercell's own run has that, which needn't be at the edge from which these energies count. So it may be mixed with that band's states, which would weaken the forces, and the relaxation energy, the phonons' energy, the Huang–Rhys factor, the barrier and any emission aren't settled. One pair of parabolas doesn't describe so long a move, so the phonons' energy, the Huang–Rhys factor and the barrier can't be trusted. In our tests of an earlier version of this method in GaN, emission peaks were 0.15 to 0.9 eV too low, or 4 to 26% of its gap. In r²SCAN a larger supercell with four k-points makes the relaxation energy 28% lower. If the defect's level is nearly degenerate, those four can hide a real Jahn–Teller distortion, and that cell's value may itself be too low. Neither cell's value is known to be right. This capture's own is the first cell's, so it and the distance, Huang–Rhys factor, barrier and emission that go with it can't be trusted. The zero-phonon line doesn't depend on it.", "H₂ is taken as no richer than at 1000 K and 1 bar, and all else is at 0 K.", "The chemical potentials rest on energies at 0 K in r²SCAN, by our DFT code, of the elements, the host and any competing phases, each relaxed within its symmetry and searched for lower magnetic states in small cells. Those phases were picked from lists of known and predicted crystals by earlier calculations and learned potentials' estimates, so one may have been missed. Unmeasured cells that seem to be only the host with a little of the guest weren't counted."], "on HSE06": ["Our DFT code then relaxed the perfect cell and three of the defect's structures in HSE06, on the same lattice. The perfect cell's atoms hardly moved. The valence-band top is the perfect cell's highest level, moved by HSE06's step from its k-point to the true top, and the gap of 1.1 eV is HSE06's by our DFT code.", "At each structure's end our DFT code searched for a lower electronic state, with the net spin free. The atoms were held in that search, so it can miss a state that is lower only once they have moved. For the states that count it found none more than 0.03 eV lower.", "With r²SCAN, VASP also relaxed the states that are stable or nearly so in a larger supercell, of 128 atoms whose images lie 15.4 Å apart, and corrected them likewise. That changed their energies by +0.02 eV at +1, +0.06 eV at 0 and +0.02 eV at −1. In that cell they and the perfect crystal were last relaxed with four k-points in place of one, which by itself changed their energies by up to 0.05 eV. HSE06 wasn't run in that cell, and its energies at those charges are given the same changes. Any other charge takes the change of the nearest one that was repeated.", "As the Fermi level rises through the gap, the defect's charge goes from +1 to −1. (+1/−1) lies 0.80 eV above the valence-band top and 0.34 eV below the conduction-band bottom. It takes more than one electron at once (negative U), and there the charge 0 lies 0.14 eV higher.", "Counting from the valence-band top, the study from r²SCAN's energies, in the same gap, has (+1/−1) at 0.84 eV.", "At a charge of +1, it has 2 Si at 1.58 Å. At a charge of −1, it has 1 Si at 1.71 Å.", "The defect's own relaxation in HSE06 gained 0.00 eV at +1, 0.00 eV at 0 and 0.01 eV at −1.", "From H₂ gas at 1000 K and 1 bar, whatever else that would form, H⁺ costs 1.58 eV with the Fermi level at the valence-band top.", "The following capture's numbers are only for information, and aren't settled, since one of its two states isn't counted as stable. At a charge of −1 the defect can capture a hole from the valence-band top, which frees 0.66 eV. The atoms then rearrange, by 4.6 amu^½ Å in mass-weighted distance, and give 0.37 eV to phonons, so the emission peaks at 0.29 eV. An atom moves by 1.5 Å or more, even to the nearest copy of the final structure. By the forces that set off that motion, the phonons' mean energy is 35 meV, and so the Huang–Rhys factor is 10. That makes the band 0.27 eV wide at half its height in the cold, and 0.35 eV at 300 K. The two states' parabolas cross 0.06 eV up, which is the classical barrier to capture without light. Any error in HSE06's gap passes into these energies. This capture is at the level (0/−1), 0.66 eV above the valence-band top and 0.48 eV below the conduction-band bottom. That isn't among the levels above, since the state at a charge of 0 misses being stable by 0.14 eV where it comes nearest. In that state, with one unpaired electron and 37% of the atoms' spin on two Si, it has 2 Si at 1.61 Å."], "on DD-RSH-CAM": ["Our DFT code then relaxed the perfect cell and three of the defect's structures in DD-RSH-CAM, on the same lattice. The perfect cell's atoms hardly moved. The valence-band top is the perfect cell's highest level, moved by DD-RSH-CAM's step from its k-point to the true top, and the gap of 1.1 eV is DD-RSH-CAM's by our DFT code. DD-RSH-CAM's share of exact exchange falls from 100% at short range to 8% at long range, which is the inverse of the crystal's electronic permittivity, and is half way between at 0.4 Å.", "At each structure's end our DFT code searched for a lower electronic state, with the net spin free. The atoms were held in that search, so it can miss a state that is lower only once they have moved. For the states that count it found none more than 0.03 eV lower.", "With r²SCAN, VASP also relaxed the states that are stable or nearly so in a larger supercell, of 128 atoms whose images lie 15.4 Å apart, and corrected them likewise. That changed their energies by +0.02 eV at +1, +0.06 eV at 0 and +0.02 eV at −1. In that cell they and the perfect crystal were last relaxed with four k-points in place of one, which by itself changed their energies by up to 0.05 eV. DD-RSH-CAM wasn't run in that cell, and its energies at those charges are given the same changes. Any other charge takes the change of the nearest one that was repeated.", "As the Fermi level rises through the gap, the defect's charge goes from +1 to −1. (+1/−1) lies 0.76 eV above the valence-band top and 0.33 eV below the conduction-band bottom. It takes more than one electron at once (negative U), and there the charge 0 lies 0.13 eV higher.", "Counting from the valence-band top, the study from r²SCAN's energies, in HSE06's gap of 1.1 eV, has (+1/−1) at 0.84 eV. That puts (+1/−1) 0.30 eV below HSE06's conduction-band bottom.", "At a charge of +1, it has 2 Si at 1.58 Å. At a charge of −1, it has 1 Si at 1.72 Å.", "The defect's own relaxation in DD-RSH-CAM gained 0.00 eV at +1, 0.00 eV at 0 and 0.00 eV at −1.", "From H₂ gas at 1000 K and 1 bar, whatever else that would form, H⁺ costs 1.58 eV with the Fermi level at the valence-band top.", "The following capture's numbers are only for information, and aren't settled, since one of its two states isn't counted as stable. At a charge of −1 the defect can capture a hole from the valence-band top, which frees 0.63 eV. The atoms then rearrange, by 4.7 amu^½ Å in mass-weighted distance, and give 0.39 eV to phonons, so the emission peaks at 0.25 eV. An atom moves by 1.5 Å or more, even to the nearest copy of the final structure. By the forces that set off that motion, the phonons' mean energy is 33 meV, and so the Huang–Rhys factor is 12. That makes the band 0.27 eV wide at half its height in the cold, and 0.35 eV at 300 K. The two states' parabolas cross 0.04 eV up, which is the classical barrier to capture without light. Any error in DD-RSH-CAM's gap passes into these energies. This capture is at the level (0/−1), 0.63 eV above the valence-band top and 0.45 eV below the conduction-band bottom. That isn't among the levels above, since the state at a charge of 0 misses being stable by 0.13 eV where it comes nearest. In that state, with one unpaired electron and 34% of the atoms' spin on two Si, it has 2 Si at 1.60 Å."]}, "run_times": ["HSE06 single point, with a search for lower states, in our DFT code, 2 runs (54 to 55 atoms): 13 to 18 s each on one H200.", "HSE06 relaxation, with a search for lower states, in our DFT code, 4 runs (54 to 55 atoms): 11 to 20 s each on one H100.", "HSE06 band edges of the host in our DFT code (2 atoms): 5 s on 16 vCPUs (AMD EPYC).", "DD-RSH-CAM single point, with a search for lower states, in our DFT code (54 atoms): 17 s on one H100.", "DD-RSH-CAM relaxation, with a search for lower states, in our DFT code, 3 runs (54 to 55 atoms): 12 to 20 s each on one H100.", "DD-RSH-CAM band edges of the host in our DFT code (2 atoms): 7 s on 16 vCPUs (AMD EPYC).", "DD-RSH-CAM relaxation, with a search for lower states, in our DFT code (55 atoms): 31 s on one H200.", "HSE06 single point of a reference in our DFT code (2 atoms): 5 s on 8 vCPUs (AMD EPYC).", "HSE06 relaxation, with a search for lower states, in our DFT code (55 atoms): 298 s on 8 vCPUs (AMD EPYC).", "DD-RSH-CAM single point of a reference in our DFT code (2 atoms): 7 s on 8 vCPUs (AMD EPYC).", "DD-RSH-CAM single point, with a search for lower states, in our DFT code (55 atoms): 21 s on one H200.", "DD-RSH-CAM relaxation, with a search for lower states, in our DFT code (55 atoms): 359 s on 8 vCPUs (AMD EPYC).", "r²SCAN single point, with a search for lower states, in our DFT code, 3 runs (54 to 55 atoms): 47 to 51 s each on 8 vCPUs (AMD EPYC).", "r²SCAN single point of a reference in our DFT code (2 atoms): 4 s on 8 vCPUs (AMD EPYC).", "G₀W₀ of the host in our DFT code (2 atoms): 4 s on 32 vCPUs (AMD EPYC).", "G₀W₀ of a doped supercell in our DFT code, 2 runs (55 atoms): 17 to 18 s each on 32 vCPUs (AMD EPYC)."]}